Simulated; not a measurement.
{"formula": "LaZrNi2", "space_group": "P4/mmm", "property": "optical response and colour of a metal", "method": {"name": "r²SCAN", "program": "dft", "known_error": "In our tests on 21 metals, its reflectance near 633 nm missed the measured one by 4 percentage points in the median, but by 19 to 28 in copper, TiN and AuAl₂, and in an earlier test by 38 in VN."}, "notes": ["The spectrum is that of independent particles, without local fields or spin–orbit coupling. The free electrons' damping isn't calculated, but taken as 0.1 eV. The transitions between bands are smeared by 0.1 eV, and their lifetimes, which would smooth peaks and dips, are left out.", "A reflectance is a flat surface's at normal incidence, and the colour is that of its mirror reflection in daylight. They and ε are means over polarisations. The film is free-standing and has that mean ε, and the sunlight is AM1.5G. The sphere is far smaller than the wavelength, and a value for a range is a mean over photon energy. The dip is the lowest clear local minimum from 390 to 750 nm, and its place is only rough.", "r²SCAN misplaces the f levels of La, so the transitions from or to them are unreliable.", "The lowest plasmon is taken as the first energy at which ε₁ rises through zero with an ε₂ under 2, or under 5 if that zero is sharp. The strongest peak of energy loss can lie far higher. Over 8 eV ε₁ often grazes zero, so the plasmon can be many eV wide, and another zero could have counted. Its energy hasn't been tested against measurement."], "values": {"unscreened_plasma_energy_of_free_electrons_eV": 4.94, "least_unscreened_plasma_energy_over_polarisations_eV": 3.89, "polarisation_of_plasmon_and_onset": "across c", "lowest_plasmon_eV": 11.51, "interband_onset_eV": null, "reflectance_percent": {"450 nm": 49, "550 nm": 49, "633 nm": 52, "650 nm": 52}, "permittivity_at_633_nm": {"ε1": -0.34, "ε2": 17}, "dip_in_reflectance": {"wavelength_nm": 400, "reflectance_percent": 45}, "interband_ε2": {"0.5 eV": 45, "0.75 eV": 40, "1 eV": 28, "1.25 eV": 27, "1.5 eV": 19, "2 eV": 17, "3 eV": 13, "5 eV": 9.4}, "plasmonic_quality_−ε1/ε2_at_633_nm": 0.02, "colour_CIELAB": {"L*": 76, "a*": 1, "b*": 1, "C*": 1}, "sunlight_absorbed_by_an_opaque_piece_percent": 41, "daylight_through_a_10_nm_film_percent": 27, "width_of_hyperbolic_range_eV": 0.0, "absorption_of_a_small_sphere_in_water_um2_per_um3": {"400 to 700 nm": 16, "700 to 1350 nm": 6.3}, "mean_interband_ε2_from_800_to_2500_nm": 31}, "structure": {"cell": {"a": 3.277, "c": 7.079}, "sites": [["La", "1a", 0, 0, 0], ["Zr", "1b", 0, 0, 0.5], ["Ni", "2h", 0.5, 0.5, 0.3099]], "relaxed_in": "r²SCAN", "starting_structure": "a calculated one from the Alexandria database"}, "ground_state": {"method": "r²SCAN", "program": "dft", "energy_above_hull_meV_per_atom": 84, "magnetic_order": "none"}, "notes_on_the_results": {"notes": ["The free electrons' plasma energy is 4.94 eV (5.4 across c and 3.9 along c). The plasmon is given for light polarised across c, where the crystal conducts best. That polarisation's ε₁ first rises through zero at 1.74 eV, but with an ε₂ of 16 that is too damped to count as a plasmon. The lowest zero that is sharp, or has little loss, is the plasmon at 11.51 eV.", "For light polarised across c, the ε₂ of the transitions between bands is already over 1 at 0.3 eV, the lowest energy that is looked at, so no onset is given. A clear window, in which it stays under 1 just above the plasmon, is looked for only where the plasmon lies under 5 eV.", "At 633 nm, by axis, ε is 1.6 + 16i across c and −4.3 + 19i along c. Depending on the polarisation, it reflects 49% across c and 57% along c, a contrast of 9 points by the unrounded values.", "The absorption of a small sphere of it in water has no strong, clear peak between 0.5 and 5 eV, but rises to 56 μm² per μm³ by 5 eV. The sphere's plasmon needs ε₁ near −3.5 and a small ε₂.", "From 1.75 eV to 2.61 eV, ε₁ is negative for one polarisation and positive for another, and that is the widest of several such stretches. But to count as hyperbolic it has to be larger in size than ε₂ in both, and no such range is 0.05 eV wide. Within that stretch it comes nearest at 2.18 eV, where ε is 2.8 + 17i across c and −2.6 + 15i along c."]}, "run_times": {"this_property": ["r²SCAN single point with independent-particle optics (4 atoms, 768 k-points, 192-point k-mesh for the optics, 82 bands, k·p interpolation between the k-points): 43 s on 4 vCPUs (Intel Xeon)."]}}